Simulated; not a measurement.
{"formula": "BaIrInGe", "space_group": "P4/nmm", "property": "orbital make-up of the electronic states", "method": {"name": "r²SCAN, with Löwdin's projections of the states", "program": "our DFT code", "known_error": "In our tests on 61 crystals, our DFT code and VASP agreed within 0.05 eV on a centre and 1 point on a share nine times in ten, but another choice of orbitals often changes a share by 10 to 60% of itself, and typically moves a centre by 0.1 eV, or by 0.3 for an early metal's d and 0.7 for a metal's p."}, "notes": ["Our DFT code projects the states on free atoms' orbitals, made orthogonal by Löwdin's method, and our own script averages over energy, so counts and shares are approximate.", "A shell's centre is the mean energy of the middle 80% of its filled states, over all its element's atoms, and its marks are the means around their 10% and 90% points. Its count includes its share of the bonds, so a formally empty shell has one too.", "Energies are from the Fermi level, and states are counted down to −12 eV, or −17 for Ba 5p, In 5s, In 5p, Ge 4s and Ge 4p. A shell may have gaps between its marks, so its centre is a mean and needn't be a level. Weight in a distant band can pull a mark far out, and the centre too.", "Densities of states are of both spins, and are converged to about 5%, except beside narrow peaks and in dips. Those at the Fermi level are averaged over about 0.1 eV, so beside a steep edge they take in its tail.", "The rest of the states lies in shells that aren't named, such as most elements' outer s, or in no orbital, as between the atoms. Most metals' empty p shells aren't projected on, so their neighbours' counts and shares take in part of that weight.", "The empty d shell of Ba is projected on for the shares, and not for the counts.", "The d shell of Ba is wide enough to take in part of the neighbours' states, so its weight at the Fermi level can be too high.", "These states are calculated without spin–orbit coupling, which would split Ba 5p, In 5p and Ir 5d."], "structure": {"origin_choice": 2, "cell": {"a": 4.207, "c": 12.371}, "sites": [["Ba", "2c", 0.25, 0.25, 0.2352], ["Ir", "2a", 0.75, 0.25, 0], ["In", "2b", 0.75, 0.25, 0.5], ["Ge", "2c", 0.25, 0.25, 0.8961]], "relaxed_in": "r²SCAN", "starting_structure": "a calculated one from the Alexandria database"}, "values": {"filled_shells": {"Ba 5p": {"electrons_per_atom": 6.0, "centre_eV": -14.09, "lower_mark_eV": -14.4, "upper_mark_eV": -13.7}, "Ir 5d": {"electrons_per_atom": 8.2, "centre_eV": -3.04, "lower_mark_eV": -5.4, "upper_mark_eV": -1.3}, "In 5s": {"electrons_per_atom": 1.3, "centre_eV": -5.18, "lower_mark_eV": -7.8, "upper_mark_eV": -1.8}, "In 5p": {"electrons_per_atom": 2.1, "centre_eV": -2.37, "lower_mark_eV": -6.9, "upper_mark_eV": -0.4}, "Ge 4s": {"electrons_per_atom": 1.6, "centre_eV": -8.98, "lower_mark_eV": -10.6, "upper_mark_eV": -2.9}, "Ge 4p": {"electrons_per_atom": 3.2, "centre_eV": -3.44, "lower_mark_eV": -6.3, "upper_mark_eV": -1.0}}, "states_at_the_fermi_level_per_eV_per_atom": 0.26, "mean_states_per_eV_per_atom_in_ranges_from_the_fermi_level": {"−1.5 to 0 eV": 0.52, "−0.3 to 0 eV": 0.27, "0 to 0.3 eV": 0.32, "0 to 1.5 eV": 0.62}, "shares_at_the_fermi_level_percent": {"In 5p": 41, "Ba 5d": 28, "Ir 5d": 11, "Ge 4p": 9, "In 5s": 5, "Ge 4s": 1, "the rest": 5}, "states_at_the_fermi_level_per_eV_per_atom_of_its_element": {"Ba 5d": 0.28, "Ir 5d": 0.12, "In 5s": 0.055, "In 5p": 0.42, "Ge 4s": 0.005, "Ge 4p": 0.092}}, "ground_state": {"method": "r²SCAN", "program": "our DFT code", "energy_above_hull_meV_per_atom": 98, "magnetic_order": "none"}, "notes_on_the_results": {"notes": ["Within 1.5 eV of the Fermi level the density of states, per eV and atom and averaged over about 0.1 eV, is highest (1.04) at the lower end of that range. Within 1.5 eV of the Fermi level it is lowest (0.25) at −0.05 eV."]}, "run_times": {"this_property": ["Our DFT code, r²SCAN single point with density of states, 2 runs (8 atoms, 243 k-points, 1,536-point k-mesh for the density of states): 14 to 26 s each on 16 vCPUs.", "Of these, the runs added for the analysis of the shells (methods run: r²SCAN) used 6.9 vCPU-minutes.", "Of these, the runs added for the analysis of the Fermi level (methods run: r²SCAN) used 3.7 vCPU-minutes.", "A calculation may also rest on runs that weren't added for it."]}}